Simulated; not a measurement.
{"formula": "GaAlN2", "space_group": "P-4m2", "property": "surface energy and band edges", "of": {"face": "(1 0 0)", "terminations": ["AlN, with GaN at 1.57 Å beneath it as cut", "GaN, with AlN at 1.57 Å beneath it as cut"]}, "method": {"name": "r²SCAN on a slab, with HSE06 for the band edges that are marked so", "program": "dft", "known_error": "In our tests on ten faces, ionisation energies were on average 0.4 eV off in HSE06 and 0.8 in r²SCAN, and up to 1.1 and 1.7 too low (MgO), and seven faces' affinities 0.3 and 0.4 eV off on average, and up to 0.9 and 1.2; the surface energy is untested."}, "notes": ["The band edges are the crystal's own, and leave out the face's states in the gap, which either side may hold.", "The cut breaks 7.2 Al–N (1.89 Å) and 7.2 Ga–N (1.95 Å) bonds per nm², for the two new faces together.", "The slab's two sides differ, so its energy and stress are their means, and any pair of numbers is in the order of the terminations.", "The slab is bare and stoichiometric. A learned potential (PET-OMat) chose its cut and starting positions, from which r²SCAN relaxed it, with its middle held. A reconstruction may have been missed.", "The remaining notes are on the crystal's structure and ground state.", "The gap in r²SCAN is typically 20 to 30% too narrow, by our tests."], "caution": "The crystal's structure or ground state is in some doubt; see the notes after the results.", "values": {"mean_surface_energy_J_per_m2": 2.28, "ionisation_energy_eV": [6.09, 6.36], "electron_affinity_eV": [2.72, 2.99], "ionisation_energy_hse06_eV": [6.6, 6.79], "electron_affinity_hse06_eV": [2.43, 2.62], "filled_surface_states_above_valence_top_eV": 0.34, "empty_surface_states_below_conduction_bottom_eV": 0.3, "mean_tensile_surface_stress_averaged_over_directions_N_per_m": -0.8, "outer_atoms_move_out_from_slab_middle_A": [{"Al": -0.2, "N": 0.01}, {"Ga": -0.2, "N": -0.02}]}, "structure": {"cell": {"a": 3.139, "c": 4.423}, "sites": [["Ga", "1a", 0, 0, 0], ["Al", "1c", 0.5, 0.5, 0.5], ["N", "2g", 0, 0.5, 0.2609]], "relaxed_in": "r²SCAN", "starting_structure": "a calculated one from the Open Quantum Materials Database", "slab": {"atoms": 28, "thickness_A": 22.0, "surface_cell": {"a": 3.14, "b": 4.42, "gamma": 90.0}}}, "ground_state": {"method": "r²SCAN", "program": "dft", "energy_above_hull_meV_per_atom": 16, "magnetic_order": "none"}, "notes_on_the_results": {"notes": ["The remaining notes are on the crystal's structure and ground state.", "Another structure of this formula, one from the Materials Project in space group P3m1, lies 8 meV per atom below the crystal."]}, "run_times": {"this_property": ["The learned potential PET-OMat, first guess at the structure, which DFT may not use (4 atoms): 10 s on 4 vCPUs (AMD EPYC).", "The learned potential PET-OMat, screening and relaxations of candidate slabs, 3 runs (at most 128 atoms): from 40 s (1 face) to 3.3 min (12 faces) on 16 vCPUs, summing to 4.7 min.", "r²SCAN single point, 12 runs: from 5 s (4 atoms, 280 k-points) to 50 s (48 atoms, 25 k-points, cell with vacuum) on 4 vCPUs (Intel Xeon), summing to 4.5 min.", "r²SCAN single point (44 atoms, 20 k-points, cell with vacuum): 22 s on 16 vCPUs (Intel Xeon).", "r²SCAN relaxation in a fixed cell, 6 runs (cell with vacuum): from 8 s (20 atoms, 24 k-points, 5 steps) to 24 s (44 atoms, 12 k-points, 5 steps) on 16 vCPUs, summing to 1.9 min.", "r²SCAN single point with band energies, 3 runs (cell with vacuum): from 32 s (48 atoms, 25 k-points, bands at 23 k-points) to 62 s (44 atoms, 20 k-points, bands at 26 k-points) on 16 vCPUs (Intel Xeon), summing to 2.3 min.", "r²SCAN single point with band energies, 2 runs (4 atoms, bands at 1 k-point): 4 s (108 k-points) and 5 s (245 k-points) on 4 vCPUs (Intel Xeon).", "HSE06 single point with band energies (4 atoms, 108 k-points, bands at 1 k-point): 5 s on 16 vCPUs (AMD EPYC).", "HSE06 single point, 3 runs (cell with vacuum): from 19 s (20 atoms, 12 k-points) to 54 s (28 atoms, 6 k-points) on 16 vCPUs (Intel Xeon), summing to 1.9 min.", "Together these used 3.3 vCPU-hours.", "These runs were for 3 cuts of its faces together."]}}